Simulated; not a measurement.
{"formula": "CaLa3Mn4O10", "space_group": "Pc", "property": "Bader charges", "method": {"name": "r²SCAN+U (U = 1.7 eV on Mn), with Bader's analysis of the density", "program": "our DFT code", "known_error": "In our tests on over 100 crystals, our DFT code's and VASP's mean charges of an element differed by 0.01 e in the median, and by about 0.3 e at most, in perchlorates, where our DFT code's match a calculation with all the electrons."}, "notes": ["Sites are numbered by element in the order of the structure's list, and are given only where an element's atoms differ by 0.05 e or more.", "A Bader charge is not an oxidation state: in a salt it's usually smaller, and in an alloy it also counts how the atoms share the space.", "Our own script averages the atoms' charges, and gives any maximum of the density on a bond between two like atoms of a non-metal or metalloid to those atoms.", "The remaining notes are on the crystal's structure and ground state.", "In our tests on oxides, the gap in r²SCAN with a U missed measured ones by 0.5 eV on average, and was about as often too wide as too narrow.", "r²SCAN+U can choose the wrong magnetic order, or give one to a crystal that really has none."], "values": {"mean_charges_e": {"Ca": 1.59, "La": 2.1, "Mn": 1.52, "O": -1.4}, "charges_of_unlike_sites_e": {"Mn1": 1.4, "Mn2": 1.56, "Mn3": 1.4, "Mn4": 1.73, "O1": -1.44, "O2": -1.37, "O3": -1.42, "O4": -1.36, "O5": -1.41, "O6": -1.43, "O7": -1.37, "O8": -1.41, "O9": -1.37, "O10": -1.42}, "mean_basin_volumes_Å3": {"Ca": 12.3, "La": 18.6, "Mn": 10.5, "O": 14.1}}, "structure": {"cell": {"a": 5.644, "b": 5.545, "c": 16.963, "beta": 108.89}, "sites": [["Ca", "2a", -0.0085, 0.2154, -0.0009], ["La", "2a", 0.2523, 0.22, 0.2684], ["La", "2a", 0.4599, 0.2771, 0.5006], ["La", "2a", 0.735, 0.2768, 0.7762], ["Mn", "2a", 0.0632, 0.3012, 0.6336], ["Mn", "2a", 0.3628, 0.2515, 0.8899], ["Mn", "2a", 0.6531, 0.2061, 0.1317], ["Mn", "2a", 0.8645, 0.2483, 0.3897], ["O", "2a", -0.0019, 0.3324, 0.1325], ["O", "2a", 0.0538, 0.0242, 0.868], ["O", "2a", 0.081, 0.2011, 0.5236], ["O", "2a", 0.1146, 0.457, 0.3664], ["O", "2a", 0.2952, 0.2259, 0.7501], ["O", "2a", 0.4109, 0.2913, 0.0203], ["O", "2a", 0.6006, 0.038, 0.3999], ["O", "2a", 0.6383, 0.2851, 0.2457], ["O", "2a", 0.6735, 0.4757, 0.9057], ["O", "2a", 0.7206, 0.1651, 0.6374]], "relaxed_in": "r²SCAN+U (U = 1.7 eV on Mn)", "starting_structure": "a calculated one from the Materials Project"}, "ground_state": {"method": "r²SCAN+U", "program": "our DFT code", "energy_above_hull_meV_per_atom": 35, "magnetic_order": "antiferromagnetic"}, "run_times": {"this_property": ["Our DFT code, r²SCAN+U single point with Bader charges (36 atoms, 105 k-points, spin-polarised): 5.5 min on 16 vCPUs (Intel Xeon)."]}}